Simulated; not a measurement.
{"formula": "Na2In2SiS6", "space_group": "Cc", "property": "an insulator's quasiparticle gap, with spin–orbit coupling", "method": {"name": "G₀W₀ with spin–orbit coupling, starting from the crystal as relaxed in r²SCAN", "program": "dft", "run_in": "G₀W₀ with spin–orbit coupling", "as_run": ["G₀W₀ from r²SCAN, by the DFT code, on the structure that r²SCAN relaxed in the DFT code, with the screening's full dependence on frequency and without phonons. Each band edge is then moved as spin–orbit coupling moves it in r²SCAN."], "by_quantity": ["band gap, least direct gap: G₀W₀ from r²SCAN, plus r²SCAN's shift by spin–orbit coupling"], "in_general": "One step of many-body perturbation theory corrects the band edges, usually r²SCAN's. With elements beyond Ni, each then moves as spin–orbit coupling moves it in r²SCAN. Excitons and phonons are left out. On 23 heavy-atom crystals it missed measured gaps by 0.2 eV on average and 0.9 at worst, mostly too wide. Beyond those, CsF's was 0.8 too narrow. Copper's filled d levels make gaps about 1 eV too narrow, probably partly because our basis is incomplete. The DFT code calculates the quasiparticle levels, and r²SCAN's with and without the coupling. Our own scripts extrapolate the first in plane waves and k-points, interpolate them onto the crystal's denser bands, and add the coupling's effect.", "caveats": ["Those differ slightly, which adds to the error of any difference between the runs, and can by itself fail a check.", "No parameter was fitted to measurement, but r²SCAN is G₀W₀'s usual start here because it came nearest to measured gaps in tests, which may have included this crystal."]}, "notes": ["G₀W₀ from r²SCAN, by the DFT code, on the structure that r²SCAN relaxed in the DFT code, with the screening's full dependence on frequency and without phonons. Each band edge is then moved as spin–orbit coupling moves it in r²SCAN."], "structure": {"cell": {"a": 12.023, "b": 7.901, "c": 12.318, "beta": 108.26}, "sites": [["Na", "4a", 0, 0.0718, 0], ["Na", "4a", 0.2199, 0.2915, 0.6811], ["In", "4a", 0.0433, 0.4116, 0.3175], ["In", "4a", 0.3606, 0.0524, 0.0157], ["Si", "4a", 0.2978, 0.2176, 0.2592], ["S", "4a", 0.0235, 0.279, 0.4901], ["S", "4a", 0.2235, 0.0071, 0.3188], ["S", "4a", 0.2243, 0.2354, 0.079], ["S", "4a", 0.256, 0.4432, 0.3359], ["S", "4a", 0.421, 0.2045, 0.6333], ["S", "4a", 0.4841, 0.2181, 0.3083]], "relaxed_in": "r²SCAN", "starting_structure": "a measured one from the Crystallography Open Database"}, "values": {"band_gap_by_G₀W₀_plus_r²SCAN's_shift_by_spin–orbit_coupling_in_eV": 4.17, "least_direct_gap_by_G₀W₀_plus_r²SCAN's_shift_by_spin–orbit_coupling_in_eV": 4.17, "excess_of_the_least_direct_gap_over_the_band_gap_by_G₀W₀_plus_r²SCAN's_shift_by_spin–orbit_coupling_in_eV": 0}, "notes_on_the_results": {"notes": ["Band gap in G₀W₀, with spin–orbit coupling: 4.17 eV, direct, at Γ. Other k-points, in another valley or along a flat band, lie so near an edge in energy that whether the gap is direct is too close to tell. Taken at face value, the valence band is 0.05 eV lower at the zone-boundary point k = (0.5, 0.5, −0.5) than at Γ. Here k is in the reciprocal axes of the conventional cell. Without the coupling the band gap is 4.17 eV. The steps and the error that follow are of that gap.", "In r²SCAN, G₀W₀'s two edge states lie 2.85 eV apart. With bare exact exchange in place of r²SCAN's exchange and correlation they would lie 9.6 eV apart, so screening takes back 5.4 eV. The quasiparticles' weights Z are 0.77 at the top and 0.81 at the bottom.", "Convergence: 15 k-points, with the screening and the empty bands cut off at 100 eV, give an unconverged 4.05 eV. Extrapolating the mesh, from 4 and 15 points, changes that by +0.02 eV. Extrapolating the basis, by runs with harder PAW files and cutoffs of up to 260 eV on a coarser mesh, and by a remainder that is fitted to higher cutoffs in small cells, changes it by +0.10 eV. The numerical error is about ±0.06 eV, mostly from the basis."], "on_the_method": {"caveats": ["The numerical error is about ±0.06 eV, mostly from the basis."], "uncertainty_of_the_calculation": {"band gap": "0.06 eV"}}}, "run_times": {"this_calculation": ["G₀W₀@r²SCAN quasiparticle energies with their ground state (22 atoms, 4 k-points, 1,346 bands, 100 eV screening cutoff): 17 s on 16 vCPUs (Intel Xeon).", "G₀W₀@r²SCAN quasiparticle energies with their ground state (22 atoms, 15 k-points, 1,346 bands, 100 eV screening cutoff): 52 s on 60 vCPUs (AMD EPYC).", "G₀W₀@r²SCAN quasiparticle energies with their ground state (22 atoms, 2 k-points, 1,346 bands, 100 eV screening cutoff): 21 s on 4 vCPUs (AMD EPYC).", "G₀W₀@r²SCAN quasiparticle energies with their ground state, 2 runs (22 atoms, 2 k-points): 2.3 min (1,458 bands, 105 eV screening cutoff) and 7.0 min (2,774 bands, 165 eV screening cutoff) on 16 vCPUs (AMD EPYC).", "G₀W₀@r²SCAN quasiparticle energies with their ground state (22 atoms, 2 k-points, 5,390 bands, 260 eV screening cutoff): 15 min on 60 vCPUs (AMD EPYC).", "r²SCAN single point with band energies, 2 runs (22 atoms, 24 k-points): 22 s (bands at 1 k-point) and 24 s (bands at 5 k-points) on 4 vCPUs (AMD EPYC).", "r²SCAN+SOC single point with band energies (22 atoms, 24 k-points, with a search for the band edges over many further k-points): 2.8 min on 16 vCPUs (Intel Xeon).", "Together these used 19 vCPU-hours."]}}